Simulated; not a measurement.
{"formula": "Na3CdSbSe4", "space_group": "P2_1/c", "property": "band gap", "method": {"name": "HSE06, without phonons or spin–orbit coupling, but for the values that name the coupling", "program": "dft", "known_error": "In our tests on 150 semiconductors to which it gave 1 to 4 eV, HSE06 missed the measured gap by 0.3 eV on average, and was up to about 1 eV too narrow in ionic ones."}, "notes": ["HSE06's band edges were sought on its k-mesh, at points where the ground state's bands lie at or near their edges, and where its own levels pointed to a narrower gap. So a place that symmetry doesn't fix is usually taken from those bands, and is only rough.", "The change that spin–orbit coupling makes to the gap is from HSE06 made self-consistent with it.", "In our tests on 16 gaps under 4 eV, HSE06 with the coupling was 0.2 eV narrower than measured on average, and it can be 1 eV narrower in an ionic crystal.", "Coordinates of k are in the reciprocal axes of the conventional cell."], "values": {"band_gap_eV": 2.58, "gap_type": "indirect", "valence_top_at": "near k = (0.13, 0, −0.3)", "conduction_bottom_at": "zone-boundary point k = (0.5, 0, 0)", "least_direct_gap_eV": 2.8, "least_direct_gap_at": "near k = (0.35, 0.03, 0)", "band_gap_with_spin_orbit_eV": 2.53, "least_direct_gap_with_spin_orbit_eV": 2.72}, "structure": {"cell": {"a": 7.293, "b": 15.947, "c": 8.28, "beta": 106.6}, "sites": [["Na", "4e", 0.1334, 0.155, 0.2788], ["Na", "4e", 0.2561, 0.564, 0.0638], ["Na", "4e", 0.2703, 0.5635, 0.5702], ["Cd", "4e", 0.3547, 0.7459, 0.8421], ["Sb", "4e", 0.2154, 0.148, 0.8024], ["Se", "4e", 0.0162, 0.0161, 0.757], ["Se", "4e", 0.1198, 0.7473, 0.0332], ["Se", "4e", 0.4277, 0.1087, 0.6055], ["Se", "4e", 0.4338, 0.1138, 0.1061]], "relaxed_in": "r²SCAN+rVV10", "starting_structure": "a measured one from the Crystallography Open Database"}, "ground_state": {"method": "r²SCAN+rVV10", "program": "dft", "energy_above_hull_meV_per_atom": 0, "band_gap_eV": 2.18, "band_gap_with_spin_orbit_eV": 2.14, "magnetic_order": "none"}, "run_times": {"this_property": ["HSE06 single point with band energies, 2 runs (36 atoms, 6 k-points): 54 s (bands at 3 k-points) and 80 s (bands at 8 k-points) on 32 vCPUs (Intel Xeon).", "HSE06+SOC single point with band energies (36 atoms, 6 k-points, bands at 3 k-points): 9.1 min on 32 vCPUs (Intel Xeon).", "Together these used 6.0 vCPU-hours."]}}